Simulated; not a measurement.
{"formula": "Nd2As4O9", "space_group": "P-1", "property": "lattice thermal conductivity", "of": {"temperature_K": 300}, "method": {"name": "the phonons' Boltzmann equation with three-phonon, four-phonon and isotope scattering, and wave-like tunnelling between branches, on forces from r²SCAN", "program": "Our DFT code, phono3py 4.13 and FourPhonon 1.3, with our own scripts for the force constants", "known_error": "In our tests near 300 K, some in PBEsol, crystals that were too anharmonic for this method or had imaginary modes came out at 0.3 to 4 times the measured value."}, "notes": ["The crystal is taken as perfectly ordered, and any mixing of its elements on one kind of site, as in a solid solution, would usually lower the conductivity, and greatly if their masses differ widely.", "An element's sites are numbered in the order in which the structure lists them.", "Wavevectors q are in the reciprocal axes of the conventional cell.", "Our tests of these vibrations against measurement had no crystal with a partly filled 4f shell in the core.", "The remaining notes are on the crystal's structure and ground state.", "Nd is calculated as trivalent, with its 4f electrons held in the core, so their moment and levels are left out. Its PAW file is pslibrary's, regenerated with an added f projector that was set by agreement with VASP.", "The gap in r²SCAN is usually too narrow, but the 4f levels that are left out, above all Pr's and Tb's, can really lie inside a wide gap, and make the real one narrower still."], "caution": "Some of these results are doubtful; see the notes after them.", "values": {"conductivity_W_per_m_K": null}, "structure": {"cell": {"a": 6.911, "b": 7.686, "c": 9.709, "alpha": 96.06, "beta": 104.14, "gamma": 104.46}, "sites": [["Nd", "2i", 0.2198, 0.0321, 0.4054], ["Nd", "2i", 0.2485, 0.5574, 0.3809], ["As", "2i", 0.1774, 0.2767, 0.0644], ["As", "2i", 0.2515, 0.4208, 0.7123], ["As", "2i", 0.3077, 0.8482, 0.7049], ["As", "2i", 0.3179, 0.7394, 0.0827], ["O", "2i", 0.0034, 0.2761, 0.6709], ["O", "2i", 0.1013, 0.8157, 0.9932], ["O", "2i", 0.1281, 0.9554, 0.6274], ["O", "2i", 0.1388, 0.6032, 0.6423], ["O", "2i", 0.1794, 0.516, 0.1152], ["O", "2i", 0.2219, 0.2512, 0.2438], ["O", "2i", 0.3436, 0.3691, 0.5616], ["O", "2i", 0.3621, 0.8358, 0.2602], ["O", "2i", 0.409, 0.8336, 0.5532]], "relaxed_in": "r²SCAN", "starting_structure": "a calculated one from the Materials Project"}, "ground_state": {"method": "r²SCAN", "program": "our DFT code", "energy_above_hull_meV_per_atom": 1, "magnetic_order_without_4f_moments": "none"}, "notes_on_the_results": {"notes": ["The conductivity isn't settled, since at 300 K the calculated widths of its phonons are on average 11.7% of their frequencies, and we trust this perturbation theory only up to 8%. Without four-phonon scattering, whose calculated rates are unsure once they are so high, the mean width would be 3.8%. The fitted force constants give no imaginary phonon.", "The solution itself came to 0.61 W/(m K), as a mean over directions. That and the figures below may be far off, and count as no values. In our tests, crystals that were too anharmonic mostly came out at 0.4 to 0.9 times their measured conductivities, but CuI at 4 times. The force constants were fitted to the forces in 142 randomly displaced supercells, with Born charges found by perturbation theory in our DFT code with r²SCAN.", "By direction, the solution came to 0.66 W/(m K) along a, 0.67 along b and 0.48 along c, and its principal values are 0.45, 0.67 and 0.70. The lowest lies 19° from c.", "The heat capacity is 2.05 MJ/(m³ K). In displacements as large as classical thermal motion's, the cubic forces are 15% of the harmonic ones. The strongest bonds set that figure, which says little of a loosely held atom. Over all the modes, most of which carry little heat, the phonons' widths are on average 11.7% of their frequencies, and would be 3.8% without four-phonon scattering. Four-phonon collisions make 41% of the scattering of those that carry the heat.", "Half of the heat is carried by phonons below 81 cm⁻¹, and nine tenths below 480, in a spectrum that reaches 841. Half is carried by free paths of over 0.87 nm, in modes that hold 3.4% of the heat capacity. Half is carried by phonons that are faster than 1.4 km/s, and half by those that live longer than 0.81 ps. These medians follow whichever modes still carry the heat, so more scattering can raise them.", "By frequency, in steps of 100 cm⁻¹ from zero, the shares of the heat are 54, 17, 9, 7, 3, 1 and 5%, with 3% above 700. By branch, counted from the lowest at each wavevector, the first 6 carry 15, 10, 7, 10, 3 and 3%, and the other 84 together 52%.", "These are the 8 modes with the largest shares of the heat on this mesh of 175 wavevectors, each with its number of equivalent wavevectors, its frequency, speed and lifetime, and their joint share: branch 1 at q = (1/7, 0, 0), ×2, 15 cm⁻¹, 2.2 km/s, 22 ps, 7.6%; branch 2 at q = (1/7, 0, 0), ×2, 20 cm⁻¹, 2.5 km/s, 12 ps, 5.7%; branch 1 at q = (0, 0, 1/5), ×2, 11 cm⁻¹, 1.4 km/s, 11 ps, 1.7%; branch 4 at q = (0, 1/5, 1/5), ×2, 42 cm⁻¹, 3.0 km/s, 2.5 ps, 1.5%; branch 1 at q = (1/7, 0, −1/5), ×2, 13 cm⁻¹, 1.5 km/s, 8.2 ps, 1.4%; branch 3 at q = (2/7, 0, 0), ×2, 38 cm⁻¹, 2.2 km/s, 4.9 ps, 1.4%; branch 4 at q = (1/7, 0, 0), ×2, 37 cm⁻¹, 3.9 km/s, 1.1 ps, 1.2%; branch 2 at q = (1/7, 0, −1/5), ×2, 21 cm⁻¹, 2.4 km/s, 2.4 ps, 1.1%. The modes nearest Γ also stand for the longer waves that the mesh misses, so their shares, and those of the lowest frequencies, depend on the mesh. The four-phonon rates are sampled at random, so the lifetime and share of a mode that is scattered mostly that way can be far off.", "It would be 63% higher without four-phonon scattering, the same with one isotope of each element, and the same by relaxation times, which treat every collision as resisting the flow. Tunnelling between modes gives 64% of it, or 0.39 W/(m K), which is left out of the shares of the heat above. Our own correction for the longest sound waves, which phono3py's mesh samples poorly, gives 4% of the conductivity. In grains of 100 nm, whose walls scatter every phonon, it is 0.59 W/(m K), or 97% as much. That includes 0.39 W/(m K) of tunnelling, which was calculated again with the walls' scattering added to the modes' widths. Of the heat in those grains, tunnelling aside, half is carried below 95 cm⁻¹ and nine tenths below 504, and the lowest three branches carry 27%. With tunnelling, the conductivity within such a grain is 0.63 W/(m K) along a, 0.66 along b and 0.47 along c. Tunnelling isn't calculated again for the mean values without four-phonon scattering and with one isotope of each element, but is held at 0.39 W/(m K).", "By the fitted force constants, the lowest optical mode at Γ is 26 cm⁻¹, moving the atoms mostly along a, with 49% of its kinetic energy on As (26% on As1 and 18% on As4), 39% on O (33% on O2) and 12% on Nd; and the lowest mode of the waves that double the cell, at q = (0, 0, 1/2), is 20 cm⁻¹, with 46% of its kinetic energy on Nd (23% on Nd2 and 23% on Nd1), 34% on As (12% on As3 and 12% on As2) and 19% on O. Under 40 cm⁻¹ the fit can be off by tens of cm⁻¹, and can hide a weak instability. A mode can be low because its atoms are heavy, so these shares needn't show which atom is held most loosely.", "At 300 K its phonons are strongly damped. Heat then also shifts their frequencies, which is left out, and can change the value by a third or more. The 4f levels of Nd, which scatter phonons and hold heat in a real crystal, are left out.", "A separate calculation of its harmonic spectrum, by frozen waves, found no imaginary mode at its own wavevectors."]}, "run_times": {"this_property": ["Drawing of randomly displaced supercells: 6 s on 4 vCPUs (Intel Xeon).", "Our DFT code, r²SCAN single point, 146 runs: from 9 s (120 atoms, 2 k-points) to 2.3 min (150 atoms, 6 k-points) on 16 vCPUs, summing to 88 min.", "Our DFT code, r²SCAN DFPT permittivity and Born charges with their ground state (30 atoms, 24 k-points, 192-point k-mesh for the field's response in a reduced basis): 9.1 min on 16 vCPUs (AMD EPYC).", "phono3py and FourPhonon, phonon Boltzmann transport with three-phonon scattering and randomly sampled four-phonon processes, after a fit of force constants to given forces (30 atoms, 175 three-phonon q-points): 30 min on 32 vCPUs (AMD EPYC).", "Together these used 42 vCPU-hours."]}}